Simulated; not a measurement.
{"formula": "Cr2TaTe6", "space_group": "C2/m", "property": "band gap", "method": {"name": "HSE06, without phonons or spin–orbit coupling", "program": "dft", "known_error": "In our tests HSE06 left no gap in two magnets that are measured to have one of about 1 eV or more."}, "notes": ["The calculation keeps the crystal's symmetry, so it could miss a gap that needs orbitals or charges to order, or atoms to pair.", "Spin–orbit coupling, which is left out, can open a gap in a partly filled 4d or 5d shell.", "The remaining notes are on the crystal's structure and ground state.", "r²SCAN+rVV10 can give a metal moments that are too large, or that the real one lacks, and can choose the wrong order."], "caution": "The crystal's structure or ground state is in some doubt; see the notes after the results.", "structure": {"cell": {"a": 13.686, "b": 3.774, "c": 10.951, "beta": 118.64}, "sites": [["Cr", "4i", 0.3371, 0, 0.6736], ["Ta", "2a", 0, 0, 0], ["Te", "4i", 0.0011, 0, 0.2536], ["Te", "4i", 0.3245, 0, 0.4193], ["Te", "4i", 0.3296, 0, 0.9169]], "relaxed_in": "r²SCAN+rVV10", "starting_structure": "a calculated one from the Alexandria database"}, "values": {"band_gap_eV": 0.0}, "ground_state": {"method": "r²SCAN+rVV10", "program": "dft", "energy_above_hull_meV_per_atom": 21, "band_gap_eV": 0.0, "band_gap_with_spin_orbit_eV": 0.0, "magnetic_order": "ferromagnetic", "kind_of_order_is_decided_in_this_method": false}, "notes_on_the_results": {"notes": ["Neither spin has a gap at the Fermi level in HSE06.", "The remaining notes are on the crystal's structure and ground state.", "The magnetic order is undecided, since the lowest states are too close to rank with confidence."]}, "run_times": {"this_property": ["HSE06 single point with band energies (9 atoms, 81 k-points, bands at 7 k-points, spin-polarised): 87 s on 16 vCPUs (AMD EPYC).", "HSE06 single point with band energies (9 atoms, 81 k-points, bands at 7 k-points, spin-polarised): 82 s on 32 vCPUs (AMD EPYC).", "PBEsol+U single point, 7 runs (9 atoms, 16 k-points, spin-polarised): 7 to 16 s each on 4 vCPUs (AMD EPYC), summing to 77 s.", "PBEsol+U search for the lowest filling of the orbitals (9 atoms, 16 k-points, spin-polarised, light settings): 60 s on 4 vCPUs (AMD EPYC).", "Together these used 76 vCPU-minutes."]}}